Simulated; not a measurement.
{"formula": "Tb7RhI12", "space_group": "R-3", "property": "point defect", "of": {"defect": "Se on I's site", "site": ["I", "18f", 0.0507, 0.1817, 0.8401]}, "method": {"name": "HSE06 supercell at one k-point, with the atoms held where r²SCAN+rVV10 left them after a search in PBEsol, and corrected for its size", "program": "VASP 6.6.1, with our DFT code for the band gap and the permittivities, our DFT code for the search for higher spins, and pydefect 0.10.1 for the correction"}, "notes": ["Only the nearest neighbours are listed, so longer bonds may be left out.", "The remaining notes are on the crystal's structure and ground state.", "Tb is calculated as trivalent, with its 4f electrons held in the core, so their moment and levels are left out. Its PAW file is pslibrary's, regenerated with an added f projector that was set by agreement with VASP.", "The ground state's values with spin–orbit coupling are our DFT code's without it, plus the changes that VASP finds in r²SCAN, since our DFT code can't add it with our PAW files that hold 4f electrons in the core."], "caution": "Some of these results are doubtful; see the notes after them.", "values": {"host_band_gap_eV": 0.45, "stable_charges": [0, -1], "transition_levels": [{"charges": "0/-1", "above_valence_band_eV": null, "below_conduction_band_eV": null}]}, "structure": {"cell": {"a": 15.436, "c": 10.733}, "sites": [["Tb", "3a", 0, 0, 0], ["Tb", "18f", 0.0442, 0.16, 0.3591], ["Rh", "3b", 0, 0, 0.5], ["I", "18f", 0.016, 0.5876, 0.16], ["I", "18f", 0.0507, 0.1817, 0.8401]], "relaxed_in": "r²SCAN+rVV10", "starting_structure": "a calculated one from the Materials Project"}, "ground_state": {"method": "r²SCAN+rVV10", "program": "our DFT code", "energy_above_hull_meV_per_atom": 0, "magnetic_order_without_4f_moments": "none"}, "notes_on_the_results": {"notes": ["Charges from +1 to −1 were calculated, in a supercell of 60 atoms whose images lie 10.7 Å apart. There, at one mean-value k-point, away from Γ, VASP relaxed nine defect structures with PBEsol, and then, with r²SCAN+rVV10, the best at each charge that the defect held. A relaxation stops, often at its first step in the second functional, once it is predicted to gain under 4 meV more in the first or 8 meV in the second, and that gain is counted. One that runs out of steps may have up to 50 meV left. The size correction (after Kumagai and Oba) uses a static permittivity of 10.1 to 18.6 by axis, from our DFT code's perturbation theory with r²SCAN. That functional gives this crystal a direct gap of only 0.19 eV, so the permittivity is a rough one, from a coarse k-mesh that avoids the points of high symmetry. Of two sites it is on the one that is lowest at a charge of −1, by 0.54 eV in PBEsol. Its other charges were started only there, and on another site its levels may differ.", "VASP then ran HSE06 on three of the defect's structures and on the perfect cell, with the atoms held. Those are the states that were stable in r²SCAN or might become so, and the hybrid hasn't tested any other charge. The valence-band top is the perfect cell's highest level, moved by r²SCAN's step from its k-point to the true top, and the gap of 0.4 eV is HSE06's by our DFT code. These values leave out spin–orbit coupling, which hardly changes the ground state's gap. The 4f electrons of Tb are held in the core, so any band edge, level or trapping that they would bring is left out.", "A carrier that is widely spread in r²SCAN isn't shown to be localised in the hybrid. In so small a cell its exchange with itself and the size correction then make its level too deep, so that isn't settled. In our tests such acceptors came out 0.15 to 0.35 eV deeper than measured.", "As the Fermi level rises through the gap, the defect's charge goes from 0 to −1. (0/−1) isn't settled, and came out 0.40 eV above the valence-band top and 0.05 eV below the conduction-band bottom. No positive state was found to be stable in the gap (though the crossing (+1/0) lies only 0.07 eV inside the valence band).", "At a charge of −1, it has 3 Tb at 2.68 to 2.86 Å, where I had 3 Tb at 3.04 to 3.20 Å, and lies 0.3 Å off the site. At a charge of 0, with one unpaired electron and 89% of the atoms' spin on six Tb, it has 3 Tb at 2.67 to 2.85 Å, where I had 3 Tb at 3.04 to 3.20 Å, and lies 0.3 Å off the site.", "Where a closed shell's last filled and first empty orbitals lay close in energy and were at least partly localised, our DFT code relaxed it in r²SCAN+rVV10 both without spin and as a triplet. For the charge of −1, where they lay 0.15 eV apart, the triplet puts an electron into the conduction band, and so isn't counted as a state of the defect; its total energy is 0.07 eV higher than the closed shell's. With the true, wider gap the defect might hold such a triplet, so the spin at −1 is unsure in r²SCAN+rVV10. Our DFT code then ran HSE06 on both spins, each held at its own structure in r²SCAN+rVV10. In HSE06 the triplet at −1 puts a carrier into a band. At the closed shell's structure instead, the triplet puts a carrier into a band. No state with opposed spins and no net moment was sought.", "Not every starting structure settled in the search for a distortion that traps a hole at a charge of −1, so a lower state at a charge of 0 may have been missed.", "The remaining notes are on the crystal's structure and ground state.", "The ground state's band edges weren't searched for again with spin–orbit coupling, so its gap with that may be too wide.", "In r²SCAN+rVV10, a gap as narrow as this crystal's is often half the real one, or less."], "on_the_method": {"known_error": "Only two deep acceptors' levels were checked, which were 0.06 and 0.13 eV deeper than measured."}}, "run_times": {"this_property": ["Our DFT code, r²SCAN single point (20 atoms, 3×3×3 k-mesh): 43 s on 4 vCPUs (Intel Xeon).", "Our DFT code, r²SCAN single point (20 atoms, 4×4×4 k-mesh): 16 s on 16 vCPUs (Intel Xeon).", "Our DFT code, r²SCAN single point with band energies, 3 runs (20 atoms, 28 k-points): from 14 s (bands at 15 k-points) to 22 s (bands at 46 k-points) on 16 vCPUs (AMD EPYC), summing to 55 s.", "Our DFT code, r²SCAN single point with band energies (20 atoms, 3×3×3 k-mesh, bands at 4 k-points): 22 s on 4 vCPUs (Intel Xeon).", "Our DFT code, HSE06 single point with band energies, 2 runs (20 atoms, 3×3×3 k-mesh): 8.9 min (bands at 4 k-points) and 14 min (bands at 9 k-points) on 32 vCPUs (Intel Xeon).", "Our DFT code, HSE06 single point (20 atoms, 3×3×3 k-mesh): 2.7 min on 32 vCPUs (Intel Xeon).", "Our DFT code, r²SCAN DFPT permittivity and Born charges with their ground state (20 atoms, 3×3×3 k-mesh): 8.7 min on 16 vCPUs (AMD EPYC).", "Our DFT code, r²SCAN DFPT Γ-point phonons with their ground state (20 atoms, 3×3×3 k-mesh): 59 min on 16 vCPUs (Intel Xeon).", "pydefect, finite-size charge corrections, 14 runs: 2 to 4 s each on 4 vCPUs, summing to 39 s.", "Our DFT code, r²SCAN+rVV10 relaxation of a supercell's atoms, to compare its spins (60 atoms, 1 k-point, 2 steps): 4.5 min on 4 vCPUs (Intel Xeon).", "Our DFT code, r²SCAN+rVV10 relaxation of a supercell's atoms, to compare its spins (60 atoms, 1 k-point, spin-polarised, 3 steps): 4.9 min on 16 vCPUs (Intel Xeon).", "Our DFT code, HSE06 single point of a supercell, to compare its spins (60 atoms, 1 k-point): 7.6 min on 4 vCPUs (Intel Xeon).", "Our DFT code, HSE06 single point of a supercell, to compare its spins, 2 runs (60 atoms, 1 k-point, spin-polarised): 15 to 18 min each on 16 vCPUs (Intel Xeon).", "Its runs, timed or not, include those on the perfect crystal, and the semilocal search for the defect's structures."]}}